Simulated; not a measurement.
{"material": "amorphous SiO₂/largely crystalline HfO₂ with an oxide layer of 50% Ga and 50% Yb", "family": "dipole layers between amorphous silica and largely crystalline hafnia", "design": {"dopant": "Ga", "codopant": "Yb", "share": 50}, "added_cations_1e14_per_cm2": {"Ga": 3.63, "Yb": 3.63}, "method": "Learned potentials made this structure. NEP89 quenched the two films, and PET-MAD relaxed them, and then, with every mass set to 25 u, melted the middle of the stack at 5000 K, held it at 3200 K for 4.5 ps, cooled it to 1400 K in 9 ps and then to 100 K, and relaxed it. r²SCAN in VASP at 420 eV (PAW, Γ point, dipole correction) then relaxed it for up to 12 steps, towards 0.12 eV/Å. Atoms tagged 0 stayed where the potentials put them, and those tagged 2 moved as one body. A threshold shift is the vacuum step of a blank, which is the same stack with a layer of HfO₂, less this stack's. The learned potential is poor for open 4f shells, so it melted Lu in place of Yb, and only the DFT relaxation tells the two apart. There Yb is trivalent, with its 4f electrons held in the core, so their levels are left out of the gap. Our DFT code has no PAW file of Eu, Gd or Yb with 4f in the core, so VASP calculated these cells. The undoped ones are our DFT code's.", "check_against_measurements": "This method missed its check: for six elements, differences between mean shifts were 0.32 V off, where 0.25 was allowed and predicting no change gives 0.44. That supports a large change's direction, and not its size. The other quantities are unchecked. No measured shift was compared for Ga. No measured shift was compared for Yb.", "limits": "There is no silicon channel, gate metal or fixed charge, and the layer was put at the interface by hand. The potentials have no explicit long-range electrostatics. PET-MAD's energies favour large dipoles more than r²SCAN's do, so it probably exaggerates differences between layers. The slab's free faces can set its gap. The melt's height is fixed by an assumed volume for each oxide, which the added thickness mostly repeats.", "note": "This is one small glass. Its step scatters from glass to glass by 0.6 to 1.2 V, depending on the layer, so only the mean of many is a prediction. A state's shares are of its weight inside VASP's PAW spheres, and another division would give other shares.", "zero_of_the_shifts": "The blank only adds HfO₂ to HfO₂, which should shift nothing, yet its vacuum step lies 0.26 ± 0.05 V from that of the stack with no layer, for an unknown cause. So the zero of these shifts is unsure by about that much, and those from the blank were mostly more negative than the measured ones.", "threshold_shift_of_all_cells_V": {"mean": 0.029, "standard_error": 0.077, "cells": 128, "mean_from_the_stack_with_no_layer": 0.294}, "r2SCAN": {"vacuum_step_hafnia_less_silica_eV": -2.132, "slab_gap_eV": 3.785, "highest_filled_state_shares": {"O": 0.93, "Si": 0.0, "Hf": 0.04, "Yb": 0.02, "Ga": 0.01}, "lowest_empty_state_shares": {"O": 0.15, "Si": 0.0, "Hf": 0.85, "Yb": 0.0, "Ga": 0.0}, "threshold_shift_V": 1.398, "largest_force_left_eV_per_angstrom": 0.284, "dopants": {"Ga": {"effective_coordination_number": 4.2, "oxygen_bond_angstrom": 1.869, "share_of_its_oxygens_on_Si": 0.38, "share_of_its_oxygens_on_Hf": 0.69}, "Yb": {"effective_coordination_number": 5.3, "oxygen_bond_angstrom": 2.213, "share_of_its_oxygens_on_Si": 0.19, "share_of_its_oxygens_on_Hf": 0.86}}, "Si_O_Si_bridges": 42, "oxygens_on_one_Si": 12, "O_O_bonds": 0}, "structure_from_the_learned_potentials": {"cell_angstrom": [10.5, 10.5, 29.0], "elements": "O O Si O O O O O O O Si O O O Si Si O O Si Si O O Si Si O O Si O Si Si O Si Si Si Si Si O Si Si O Si O Si O O O O O Si O O O O O O Si O O O O O O O Si O O Si O O O O O O Hf Hf Hf O O O Hf O O O O O Hf O O O Hf Hf Hf O O O Hf O O O O O Hf O O O O O O O Hf O O O O Hf O Hf O O Hf Hf O O O Hf O O O O O Hf O Hf Hf Hf Hf O Hf O O O Hf O Hf O Yb Ga O O O Ga O Yb Yb O O O O O O Yb Ga Ga O", "tags": "10100010110100101111011010000011100011111111101011110000100000100001011122112221211122111112122221211212212122121111121221112222222111121112222111111111111111111111", "positions_angstrom": [[8.549, 8.65, 10.153], [10.096, 2.97, 6.158], [1.083, 9.654, 11.29], [10.276, 7.886, 8.281], [8.275, 9.634, 7.638], [0.673, 5.413, 7.4], [8.28, 5.051, 10.36], [6.567, 9.819, 5.493], [1.19, 6.16, 9.804], [2.055, 0.001, 12.28], [7.968, 6.648, 6.507], [9.708, 2.292, 17.899], [10.433, 0.871, 7.703], [6.603, 4.826, 8.499], [7.371, 7.782, 14.191], [10.237, 1.318, 6.148], [5.157, 3.876, 13.563], [8.425, 2.29, 12.861], [7.518, 1.669, 11.666], [1.994, 6.645, 11.121], [8.426, 7.992, 5.651], [4.101, 0.51, 10.538], [5.09, 3.359, 12.026], [3.906, 7.888, 8.057], [3.595, 6.364, 11.058], [9.047, 0.356, 5.524], [1.273, 0.52, 8.534], [5.052, 3.951, 6.678], [8.095, 9.594, 6.025], [8.754, 8.41, 8.59], [5.857, 4.324, 11.012], [4.748, 7.514, 10.81], [3.505, 1.905, 10.013], [2.573, 0.771, 5.994], [4.541, 2.48, 7.128], [5.128, 10.182, 6.158], [1.806, 8.237, 11.193], [9.678, 3.368, 12.775], [8.587, 9.242, 11.659], [8.085, 8.199, 12.776], [6.704, 5.3, 10.066], [8.497, 7.139, 15.236], [1.902, 6.602, 14.007], [3.678, 2.957, 11.288], [1.417, 6.09, 12.526], [2.347, 10.496, 7.429], [5.98, 1.949, 12.129], [4.578, 6.407, 7.908], [9.031, 3.637, 10.061], [10.16, 3.404, 11.212], [6.152, 6.782, 10.421], [7.965, 2.39, 10.273], [7.896, 7.128, 8.076], [5.435, 1.147, 6.84], [3.135, 2.264, 6.332], [9.962, 4.317, 7.12], [7.672, 0.072, 11.629], [4.354, 2.448, 8.735], [2.32, 7.533, 7.818], [6.473, 6.124, 6.15], [8.878, 5.3, 6.397], [1.109, 0.936, 5.313], [4.22, 8.388, 9.537], [0.96, 6.769, 8.294], [9.624, 3.639, 8.567], [4.681, 8.892, 7.043], [5.628, 5.337, 7.301], [1.989, 1.751, 9.375], [3.78, 10.468, 5.234], [10.131, 9.624, 12.016], [9.065, 4.822, 13.113], [0.836, 10.049, 9.738], [5.767, 5.679, 21.755], [7.022, 2.177, 23.337], [0.842, 5.593, 19.579], [5.593, 2.007, 19.601], [8.49, 5.681, 21.942], [5.768, 2.178, 21.754], [5.73, 0.428, 23.711], [5.045, 5.621, 15.089], [5.728, 7.434, 23.711], [1.661, 7.662, 19.291], [4.18, 10.418, 13.975], [4.392, 3.702, 16.046], [0.475, 3.93, 23.703], [9.606, 7.429, 22.23], [4.444, 9.353, 18.093], [9.722, 7.348, 20.093], [1.844, 3.765, 19.387], [4.962, 9.58, 15.661], [0.368, 2.267, 19.566], [7.024, 9.176, 23.337], [7.561, 5.393, 18.628], [3.242, 2.18, 21.951], [5.77, 9.174, 21.753], [9.604, 3.929, 22.229], [0.476, 0.429, 23.704], [6.965, 2.604, 18.264], [8.492, 9.178, 21.943], [6.884, 0.272, 19.267], [9.595, 4.398, 15.952], [4.354, 7.432, 22.241], [3.039, 10.34, 16.285], [8.171, 7.427, 23.76], [2.916, 3.929, 23.763], [4.56, 7.368, 20.053], [5.728, 3.932, 23.712], [1.625, 0.36, 18.963], [8.169, 3.929, 23.755], [1.767, 9.178, 23.336], [9.467, 9.101, 18.095], [0.474, 7.429, 23.704], [4.636, 7.488, 16.086], [6.788, 4.509, 15.933], [8.094, 3.95, 17.295], [5.997, 0.679, 16.355], [0.416, 9.297, 19.551], [0.518, 5.673, 21.747], [10.101, 5.79, 17.979], [1.768, 5.677, 23.335], [7.023, 5.679, 23.336], [8.215, 2.191, 15.868], [4.474, 0.386, 20.205], [9.92, 3.996, 20.123], [9.605, 0.43, 22.231], [3.24, 9.182, 21.951], [2.915, 0.43, 23.766], [3.24, 5.681, 21.949], [0.514, 2.177, 21.749], [8.171, 0.428, 23.758], [4.356, 0.43, 22.242], [9.868, 0.502, 20.153], [5.689, 9.253, 19.678], [8.717, 7.269, 18.407], [5.826, 5.749, 19.608], [4.356, 3.932, 22.24], [0.683, 6.07, 15.005], [3.304, 3.85, 17.654], [4.968, 3.919, 20.091], [0.517, 9.174, 21.749], [8.488, 2.178, 21.942], [1.769, 2.179, 23.335], [2.914, 7.429, 23.764], [10.354, 2.291, 15.729], [0.247, 0.447, 15.567], [6.063, 2.566, 15.166], [0.779, 5.077, 16.559], [3.206, 5.791, 14.441], [6.282, 6.615, 13.932], [2.133, 5.667, 17.685], [3.213, 0.343, 18.023], [6.928, 7.74, 19.133], [1.894, 10.187, 14.491], [3.492, 7.35, 17.978], [1.528, 3.326, 16.595], [0.252, 2.855, 13.852], [4.854, 8.549, 12.023], [3.988, 2.023, 18.296], [6.775, 9.062, 14.949], [4.624, 5.504, 18.062], [7.966, 0.713, 17.453], [9.363, 5.702, 14.595], [4.014, 10.163, 12.131], [1.962, 8.173, 14.233]]}, "structure_after_r2SCAN": {"cell_angstrom": [10.5, 10.5, 29.0], "elements": "O O Si O O O O O O O Si O O O Si Si O O Si Si O O Si Si O O Si O Si Si O Si Si Si Si Si O Si Si O Si O Si O O O O O Si O O O O O O Si O O O O O O O Si O O Si O O O O O O Hf Hf Hf O O O Hf O O O O O Hf O O O Hf Hf Hf O O O Hf O O O O O Hf O O O O O O O Hf O O O O Hf O Hf O O Hf Hf O O O Hf O O O O O Hf O Hf Hf Hf Hf O Hf O O O Hf O Hf O Yb Ga O O O Ga O Yb Yb O O O O O O Yb Ga Ga O", "tags": "10100010110100101111011010000011100011111111101011110000100000100001011122112221211122111112122221211212212122121111121221112222222111121112222111111111111111111111", "positions_angstrom": [[8.486, 8.691, 10.162], [10.096, 2.97, 6.158], [1.019, 9.548, 11.177], [10.276, 7.886, 8.281], [8.275, 9.634, 7.638], [0.673, 5.413, 7.4], [8.302, 5.1, 10.31], [6.567, 9.819, 5.493], [1.194, 6.089, 9.774], [2.009, -0.017, 12.053], [7.968, 6.648, 6.507], [9.336, 2.202, 17.411], [10.433, 0.871, 7.703], [6.603, 4.826, 8.499], [7.085, 7.822, 14.185], [10.237, 1.318, 6.148], [4.871, 4.065, 13.472], [8.75, 2.286, 12.9], [7.64, 1.729, 11.832], [1.996, 6.561, 11.092], [8.426, 7.992, 5.651], [4.257, 0.514, 10.49], [5.078, 3.43, 12.011], [3.906, 7.888, 8.057], [3.604, 6.312, 11.04], [9.047, 0.356, 5.524], [1.273, 0.52, 8.534], [5.052, 3.951, 6.678], [8.095, 9.594, 6.025], [8.754, 8.41, 8.59], [5.892, 4.308, 10.973], [4.735, 7.489, 10.814], [3.548, 1.869, 9.999], [2.573, 0.771, 5.994], [4.541, 2.48, 7.128], [5.128, 10.182, 6.158], [1.772, 8.15, 11.121], [9.846, 3.549, 12.661], [8.531, 9.217, 11.702], [7.982, 8.184, 12.84], [6.722, 5.32, 10.048], [8.142, 7.128, 15.37], [1.656, 6.559, 14.0], [3.724, 2.897, 11.283], [1.433, 5.975, 12.487], [2.347, 10.496, 7.429], [6.145, 2.152, 12.421], [4.578, 6.407, 7.908], [9.052, 3.682, 10.051], [10.28, 3.512, 11.103], [6.154, 6.787, 10.436], [8.012, 2.437, 10.409], [7.896, 7.128, 8.076], [5.435, 1.147, 6.84], [3.135, 2.264, 6.332], [9.962, 4.317, 7.12], [7.705, 0.118, 11.788], [4.354, 2.448, 8.735], [2.32, 7.533, 7.818], [6.473, 6.124, 6.15], [8.878, 5.3, 6.397], [1.109, 0.936, 5.313], [4.207, 8.372, 9.548], [0.96, 6.769, 8.294], [9.624, 3.639, 8.567], [4.681, 8.892, 7.043], [5.628, 5.337, 7.301], [2.012, 1.684, 9.428], [3.78, 10.468, 5.234], [10.119, 9.488, 12.02], [9.017, 4.933, 12.869], [0.754, 9.993, 9.66], [5.199, 5.611, 21.166], [6.454, 2.109, 22.747], [0.289, 5.531, 19.076], [5.136, 1.915, 19.06], [7.922, 5.613, 21.352], [5.199, 2.11, 21.165], [5.162, 0.36, 23.122], [4.795, 5.539, 15.085], [5.16, 7.366, 23.122], [1.131, 7.714, 18.676], [4.021, 10.59, 13.821], [4.076, 3.514, 15.834], [-0.093, 3.862, 23.114], [9.038, 7.361, 21.64], [3.969, 9.257, 17.642], [9.185, 7.321, 19.491], [1.356, 3.718, 19.098], [4.622, 9.605, 15.481], [-0.012, 2.182, 19.056], [6.456, 9.108, 22.747], [7.14, 5.38, 18.269], [2.674, 2.112, 21.362], [5.202, 9.106, 21.164], [9.036, 3.861, 21.639], [-0.092, 0.361, 23.114], [6.673, 2.569, 18.026], [7.924, 9.11, 21.354], [6.407, 0.202, 18.927], [9.198, 4.242, 15.544], [3.786, 7.364, 21.652], [2.622, 10.302, 15.978], [7.603, 7.359, 23.17], [2.348, 3.861, 23.174], [4.056, 7.288, 19.496], [5.16, 3.864, 23.122], [1.093, 0.327, 18.561], [7.601, 3.861, 23.166], [1.198, 9.11, 22.747], [8.899, 9.102, 17.56], [-0.094, 7.361, 23.114], [4.375, 7.578, 15.715], [6.478, 4.421, 15.775], [7.85, 3.87, 17.108], [5.59, 0.67, 16.282], [-0.172, 9.213, 19.011], [-0.05, 5.605, 21.158], [9.572, 5.642, 17.478], [1.2, 5.609, 22.746], [6.455, 5.611, 22.747], [7.79, 2.05, 15.548], [3.933, 0.275, 19.636], [9.353, 3.901, 19.529], [9.037, 0.362, 21.641], [2.671, 9.114, 21.361], [2.347, 0.362, 23.176], [2.672, 5.613, 21.36], [-0.054, 2.109, 21.16], [7.603, 0.36, 23.169], [3.788, 0.362, 21.653], [9.295, 0.458, 19.586], [5.244, 9.147, 19.148], [8.194, 7.214, 17.676], [5.329, 5.713, 19.014], [3.788, 3.864, 21.65], [0.263, 6.195, 14.843], [2.902, 3.785, 17.341], [4.373, 3.898, 19.411], [-0.052, 9.106, 21.159], [7.92, 2.11, 21.353], [1.2, 2.111, 22.746], [2.346, 7.361, 23.175], [9.872, 2.191, 15.281], [-0.17, 0.373, 15.1], [5.713, 2.442, 14.95], [0.429, 4.889, 16.153], [2.77, 5.706, 14.808], [6.123, 6.56, 13.924], [1.661, 5.55, 17.435], [2.748, 0.254, 17.751], [6.395, 7.702, 18.385], [1.572, 10.2, 14.195], [2.958, 7.316, 17.369], [1.127, 3.165, 16.383], [0.42, 3.121, 13.765], [4.804, 8.518, 12.043], [3.466, 1.952, 17.904], [6.534, 9.143, 14.887], [4.254, 5.556, 17.351], [7.633, 0.59, 17.178], [8.94, 5.734, 14.441], [3.953, 10.141, 12.032], [1.808, 8.143, 14.095]]}, "run_times": ["melt and quench of 2 cells with the learned potential PET-MAD, 64 runs (164 atoms): 2,583 to 5,877 s each on 4 vCPUs (AMD EPYC, Intel Xeon).", "r²SCAN relaxation in VASP, 128 runs (164 atoms): 961 to 6,635 s each on 16 vCPUs (AMD EPYC, Intel Xeon).", "HSE06 single point in VASP, 4 runs (164 atoms): 1,147 to 1,885 s each on 16 vCPUs (AMD EPYC, Intel Xeon)."]}